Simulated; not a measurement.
{"formula": "Zr12AgIn3", "space_group": "P4/mmm", "property": "plasma frequency and Fermi velocity", "method": {"name": "r²SCAN", "program": "The DFT code and BoltzTraP2 26.3.1", "known_error": "In our tests on 28 metals, its plasma frequencies missed the measured ones by 13% in the median and were mostly too high, most of all in the magnets Fe and FeSn, at 1.7 and 2.6 times the measured."}, "notes": ["BoltzTraP2 interpolated the bands from 2673 irreducible k-points. The sums over the Fermi surface are at 300 K, without spin–orbit coupling. The plasma frequency is Drude's, unscreened. All electrons are taken to have one mean free path λ, which isn't calculated. Correlations that make electrons heavier are left out."], "values": {"plasma_frequency_eV": 3.06, "rms_fermi_velocity_1e5_m_per_s": 2.84, "resistivity_times_mean_free_path_1e-16_ohm_m2": 16.4, "lowest_plasma_frequency_eV": 2.99, "highest_plasma_frequency_eV": 3.09, "resistivity_times_mean_free_path_along_best_axis_1e-16_ohm_m2": 15.7, "resistivity_times_mean_free_path_along_worst_axis_1e-16_ohm_m2": 18.0}, "structure": {"cell": {"a": 4.45, "c": 17.794}, "sites": [["Zr", "1a", 0, 0, 0], ["Zr", "1b", 0, 0, 0.5], ["Zr", "2g", 0, 0, 0.2476], ["Zr", "4i", 0, 0.5, 0.1225], ["Zr", "4i", 0, 0.5, 0.3744], ["Ag", "1c", 0.5, 0.5, 0], ["In", "1d", 0.5, 0.5, 0.5], ["In", "2h", 0.5, 0.5, 0.2474]], "relaxed_in": "r²SCAN", "starting_structure": "a calculated one from the Alexandria database"}, "ground_state": {"method": "r²SCAN", "program": "dft", "energy_above_hull_meV_per_atom": 30, "magnetic_order": "none"}, "notes_on_the_results": {"notes": ["The plasma frequency is 3.09 eV in the ab plane and 2.99 along c, with a root mean square of 3.06. On their own k-mesh, these sums have 0.98 states per eV and atom at the Fermi level.", "The resistivity times λ is 15.7 × 10⁻¹⁶ Ω m² in the ab plane and 18.0 along c, with a harmonic mean of 16.4."]}, "run_times": {"this_property": ["r²SCAN single point with band energies, 13 runs (16 atoms, 243 k-points): from 11 s (bands at 40 k-points) to 1.7 min (bands at 891 k-points) on 16 vCPUs (Intel Xeon), summing to 12 min.", "BoltzTraP2, band interpolation and Boltzmann transport, 6 runs (16 atoms): from 3 s (11 bands, 40 irreducible k-points) to 51 s (11 bands, 2,673 irreducible k-points) on 4 vCPUs (Intel Xeon), summing to 73 s.", "Together these used 3.2 vCPU-hours."]}}